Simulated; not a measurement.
{"formula": "LiCaUBr6", "space_group": "P-31c", "property": "magnetic ground state among collinear orders", "method": {"name": "r²SCAN+U (U = 1 eV on uranium)", "program": "dft", "known_error": "On oxides and halides of Ce and uranium we have tested it on only two measured magnets, which are too few to give its error."}, "notes": ["The moments are spins alone, and a site's is that within a sphere whose radius is about 0.4 of its atom's shortest bond.", "The values with spin–orbit coupling rest on a further run, with no atom moved and the spins started along c. All the others leave it out. A small change in an actinide's spin doesn't show that the coupling matters little.", "The moments on uranium are the spins alone, without the orbital moment, which opposes the spin and is usually as large or larger. The real moments on uranium, and their order, may be quite different, or they may vanish.", "In our tests on UO₂, CeO₂ and CeF₃, the gap in r²SCAN+U was about 1 to 3 eV too narrow (against the measured gaps in Chen and Kaltsoyannis, J. Phys. Chem. C 126, 11426, 2022; Lukens et al., Chemical Science, 2023; and Itoh et al., Journal of Luminescence, 2009).", "With spin–orbit coupling a gap in r²SCAN+U is usually too narrow, so it needn't be nearer the real one than the gap without."], "caution": "Some of these results are doubtful; see the notes after them.", "structure": {"cell": {"a": 7.113, "c": 12.998}, "sites": [["Li", "2c", "1/3", "2/3", 0.25], ["Ca", "2b", 0, 0, 0], ["U", "2d", "2/3", "1/3", 0.25], ["Br", "12i", 0.0167, 0.3484, 0.1257]], "relaxed_in": "r²SCAN+U (U = 1 eV on uranium)", "starting_structure": "a calculated one from the Alexandria database"}, "values": {"magnetic_order": "ferromagnetic", "kind_of_order_is_decided_in_this_method": false, "net_moment_μB_per_formula_unit": 3.0, "magnetisation_T": 0.12, "site_moments_μB": {"U": 2.79}, "with_spin_orbit": {"sizes_of_spin_moments_μB": {"U": 2.68}, "net_spin_moment_μB_per_formula_unit": 2.9}, "without_it_on_the_same_k_points": {"sizes_of_spin_moments_μB": {"U": 2.79}, "net_spin_moment_μB_per_formula_unit": 3.0}, "list_of_orders": [{"order": "parallel spins", "energy_meV_per_magnetic_atom": 0}, {"order": "spins opposed in none of the U–U pairs at 7.11 Å and half at 7.69 Å", "energy_meV_per_magnetic_atom": 0.0}, {"order": "spins opposed in 2/3 of the U–U pairs at 7.11 Å and 1/3 at 7.69 Å", "energy_meV_per_magnetic_atom": 0.0}, {"order": "spins opposed in 2/3 of the U–U pairs at 7.11 Å and 2/3 at 7.69 Å", "energy_meV_per_magnetic_atom": 0.1}]}, "ground_state": {"method": "r²SCAN+U", "program": "dft", "energy_above_hull_meV_per_atom": 37}, "notes_on_the_results": {"notes": ["By their coarse meshes of k-points, the list's energies can be several meV off.", "The magnetic order is undecided, since the lowest states are too close to rank with confidence. One of them has opposed spins and no net moment, and the values are for another. The spins lie 7.1 Å or more apart and hardly couple, so they would be paramagnetic at all but the lowest temperatures.", "This is the lowest state found from seven collinear starts. The list's distances and energies, per U, are from rougher runs with fewer k-points, on the structure relaxed from parallel spins. The gap depends on the order: in r²SCAN+U and on the same k-points, another state, with opposed spins and no net moment, has a gap that is 0.07 eV wider. The list leaves out further states, from +0.1 up.", "The electrons with a U may settle in several states, and this is the lowest that a search found in this cell."]}}